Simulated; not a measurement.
{"formula": "Ca5Ge2Te2", "space_group": "Cmce", "property": "relaxed structure and formation energy", "method": {"name": "r²SCAN+rVV10", "program": "dft"}, "notes": ["A learned potential took the relaxation's first steps, and DFT finished it. No distortion of lower symmetry was looked for, except any that an order of spins or orbitals brings, so the crystal may be unstable against one.", "The values with spin–orbit coupling rest on a further run, with no atom moved. All the others leave it out.", "The hull is built from a list of measured and predicted phases of these elements, in the same method. Most of those were relaxed by a learned potential and then loosely by DFT, which in a few left the potential's cell as it was.", "A label such as Ca1 counts that element's sites, in the structure's order.", "The formation energy is relative to fcc Ca, diamond Ge and trigonal Te.", "Our list of phases has no other structure of this formula, so none was compared.", "The gap in r²SCAN+rVV10 is typically 20 to 30% too narrow, by our tests."], "values": {"formation_energy_eV_per_atom": -1.3, "energy_above_hull_meV_per_atom": 0, "cohesive_energy_eV_per_atom": 3.99, "band_gap_eV": 1.26, "gap_is_direct": false, "least_direct_gap_eV": 1.31, "density_g_per_cm3": 4.0, "volume_Å3_per_atom": 27.75, "magnetic_order": "none", "formation_energy_with_spin_orbit_eV_per_atom": -1.296, "band_gap_with_spin_orbit_eV": 1.25, "least_direct_gap_with_spin_orbit_eV": 1.3, "dimensions_of_bonding": 3, "is_polar": false, "nearest_neighbours_Å": {"Ge–Ge": 2.68, "Ca–Ge": 3.08, "Ca–Te": 3.19}, "neighbours": {"Ca1": "4 Ge (2 at 3.17 and 2 at 3.18 Å), 2 Te at 3.25 Å and 8 Ca (4 at 3.58 and 4 at 3.59 Å)", "Ca2": "3 Ge (1 at 3.08, 1 at 3.09 and 1 at 3.14 Å), 3 Te (1 at 3.19, 1 at 3.20 and 1 at 3.23 Å) and 2 Ca at 3.58 and 3.59 Å", "Ge": "1 Ge at 2.68 Å and 8 Ca at 3.08 to 3.18 Å", "Te": "7 Ca at 3.19 to 3.25 Å"}, "lowest_mixture_of_other_formulas": [{"formula": "CaTe", "space_group": "Fm-3m", "share_of_atoms": 0.444, "formation_energy_eV_per_atom": -1.927, "structure_is_from": "the Materials Project"}, {"formula": "Ca2Ge", "space_group": "Pnma", "share_of_atoms": 0.333, "formation_energy_eV_per_atom": -0.733, "structure_is_from": "the Materials Project"}, {"formula": "CaGe", "space_group": "Cmcm", "share_of_atoms": 0.222, "formation_energy_eV_per_atom": -0.772, "structure_is_from": "the Materials Project"}], "energy_above_that_mixture_meV_per_atom": -28}, "structure": {"cell": {"a": 15.797, "b": 7.944, "c": 7.959}, "sites": [["Ca", "4a", 0, 0, 0], ["Ca", "16g", 0.1287, 0.1691, 0.3319], ["Ge", "8f", 0, 0.1194, 0.6189], ["Te", "8d", 0.2056, 0, 0]], "relaxed_in": "r²SCAN+rVV10", "before_relaxation": {"source": "a guess, made by putting other elements into another crystal's structure, and relaxing or resizing it with learned potentials", "space_group": "Cmce", "cell": {"a": 15.779, "b": 8.024, "c": 8.033}, "sites": [["Ca", "4a", 0, 0, 0], ["Ca", "16g", 0.1283, 0.1677, 0.3332], ["Ge", "8f", 0, 0.121, 0.6207], ["Te", "8d", 0.205, 0, 0]]}}, "notes_on_the_results": {"notes": ["Through its 2 Te, Ca1 shares corners with 12 Ca (Ca–Te–Ca 68 to 144°). Through its 3 Te, Ca2 shares edges with 2 Ca, and corners with 14 Ca (Ca–Te–Ca 68 to 145°). That count leaves out Ge.", "The relaxed crystal is itself among the listed phases, one built by analogy with a form of Sm₅Ge₂Te₂.", "No moments survive from a start with parallel spins.", "The band gap is indirect, from a point near k = (0.08, 0.11, 0.17) to the zone-boundary point k = (0, 0, 0.5). At their nearest, the two edges' k-points lie 0.28 Å⁻¹ apart. The least direct gap lies at a point near k = (0, 0.24, 0.29). Here k is in the reciprocal axes of the conventional cell."], "on_the_method": {"known_error": "On compounds with a large volume per atom in our tests, it missed measured formation enthalpies by 0.06 eV per atom and volumes by 1.7% on average. Its competing phases and elements may have used any of our builds. Put on one zero, their energies agreed within 0.13 meV per atom in nine of ten, but about one magnetic run in fifty ended in another state."}}, "run_times": {"relaxation_and_ground_state": ["The learned potential PET-MAD, first guess at the structure, which DFT may not use (18 atoms): 12 s on 4 vCPUs (Intel Xeon).", "r²SCAN+rVV10 single point, 2 runs (18 atoms, 3×3×3 k-mesh): 20 s and 24 s (spin-polarised) on 4 vCPUs (Intel Xeon).", "r²SCAN+rVV10 single point (18 atoms, 90 k-points): 26 s on 16 vCPUs (Intel Xeon).", "r²SCAN+rVV10 relaxation (18 atoms, 3×3×3 k-mesh, 6 steps): 13 s on 16 vCPUs (Intel Xeon).", "r²SCAN+rVV10 single point with band energies, 3 runs (18 atoms, 3×3×3 k-mesh): from 13 s (bands at 72 k-points) to 31 s (bands at 55 k-points) on 16 vCPUs, summing to 69 s.", "r²SCAN+rVV10+SOC single point with band energies (18 atoms, 3×3×3 k-mesh, bands at 12 k-points): 15 s on 16 vCPUs (AMD EPYC).", "Together these used 37 vCPU-minutes."]}}